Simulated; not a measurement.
{"formula": "RhSF", "space_group": "P3m1", "property": "large polarons", "method": {"name": "r²SCAN+rVV10, by Fröhlich's model and Feynman's solution of it, from the band masses, the Born charges and the vibrations at Γ, with the response to a field in r²SCAN", "program": "dft", "known_error": "In our tests on six simple semiconductors and halides, the electrons' coupling lay within 20% of the value that follows from measurements in five (listed by Devreese, arXiv:cond-mat/0004497) and was half of it in CuCl (whose measured phonon we took from memory), and holes, edges of d or f bands and compounds of Pb, Bi or Po weren't tested."}, "notes": ["Masses are in electron masses, at the polar phonons' energy from each band edge, and α is the Fröhlich coupling. The model leaves out short-range forces, which can trap a carrier whatever its α.", "The remaining notes are on the crystal's structure and ground state.", "In our tests on compounds of Rh, Ir, Pd, Pt or Au with oxygen or a halogen, the gap in r²SCAN+rVV10 was typically 30 to 50% narrower than HSE06's, which may itself be too wide."], "caution": "Some of these results are doubtful; see the notes after them.", "structure": {"cell": {"a": 3.276, "c": 4.817}, "sites": [["Rh", "1a", 0, 0, 0], ["S", "1b", "1/3", "2/3", 0.2467], ["F", "1c", "2/3", "1/3", 0.7524]], "relaxed_in": "r²SCAN+rVV10", "starting_structure": "a guess, made by putting other elements into another crystal's structure, and relaxing or resizing it with learned potentials"}, "values": {"electron_frohlich_coupling": 0.903, "electron_polaron_binding_meV": 37, "electron_polaron_mass_m_e": 1.9, "hole_frohlich_coupling": 0.777, "hole_polaron_binding_meV": 32, "hole_polaron_mass_m_e": 1.3, "mean_longitudinal_polar_phonon_meV": 40}, "ground_state": {"method": "r²SCAN+rVV10", "program": "dft", "energy_above_hull_meV_per_atom": 0, "magnetic_order": "none"}, "notes_on_the_results": {"notes": ["ε∞ is 8.77 and ε₀ is 13.3, and 1/ε∞ − 1/ε₀, as a mean over directions, is 0.0390. The longitudinal polar modes that screen most lie between 36 and 45 meV.", "Electrons, at K: the conductivity mass is 1.6, and α uses ⟨√m⟩² = 1.6. Summed over the polar modes, α is 0.90, and with a mean phonon of 40 meV the length √(ħ/2mω) is 7.7 Å. The polaron is bound by 36.8 meV, and its mass is 1.9.", "Holes, at Γ: the conductivity mass is 1.2, and α uses ⟨√m⟩² = 1.2. Summed over the polar modes, α is 0.78, and with a mean phonon of 40 meV the length √(ħ/2mω) is 8.8 Å. The polaron is bound by 31.6 meV, and its mass is 1.3. With the band's anisotropy, the coupling is taken to add to the polaron's mass as α = 0.87 would in a round band.", "With so narrow a calculated gap, ε∞ and a light band's mass can be far off, and the polarons' values with them."]}, "run_times": {"this_property": ["r²SCAN+rVV10 finite-difference Γ-point phonons with their ground state (3 atoms, 384 k-points): 20 s on 4 vCPUs (AMD EPYC).", "r²SCAN DFPT permittivity and Born charges with their ground state (3 atoms, 384 k-points, further k-points of its own for the field's response): 7 s on 4 vCPUs (AMD EPYC).", "r²SCAN+rVV10 single point with band energies, 2 runs (3 atoms, 240 k-points): 6 s (bands at 70 k-points) and 6 s (bands at 56 k-points) on 4 vCPUs (AMD EPYC).", "Together these used 2.6 vCPU-minutes."]}}